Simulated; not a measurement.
{"formula": "NH4(H3PO4)(H2PO4)", "space_group": "P2_1/c", "property": "band gap", "method": {"name": "HSE06, without phonons or spin–orbit coupling, but for the values that name the coupling", "program": "dft", "known_error": "In our tests on crystals of molecules or rare-gas atoms, HSE06's gap was 2 to 4.6 eV narrower than our G₀W₀'s and 3.8 narrower than one measured band gap, though 0.3 above one edge of absorption."}, "notes": ["Coordinates of k are in the reciprocal axes of the conventional cell."], "values": {"band_gap_eV": 7.6, "gap_type": "direct", "valence_top_at": "Γ", "conduction_bottom_at": "Γ", "least_direct_gap_eV": 7.6, "band_gap_with_spin_orbit_eV": 7.6}, "structure": {"cell": {"a": 10.004, "b": 7.602, "c": 9.542, "beta": 102.96}, "sites": [["N", "4e", 0.235, 0.2469, 0.003], ["H", "4e", 0.0742, 0.5069, 0.6825], ["H", "4e", 0.102, 0.7095, 0.0204], ["H", "4e", 0.1833, 0.2269, 0.0835], ["H", "4e", 0.2003, 0.1411, 0.4478], ["H", "4e", 0.2155, 0.1397, 0.9341], ["H", "4e", 0.2653, 0.5472, 0.2323], ["H", "4e", 0.3377, 0.239, 0.5469], ["H", "4e", 0.4193, 0.6864, 0.4854], ["H", "4e", 0.4269, 0.5244, 0.8337], ["P", "4e", 0.0753, 0.6985, 0.3005], ["P", "4e", 0.4446, 0.6933, 0.1948], ["O", "4e", 0.0722, 0.1273, 0.1961], ["O", "4e", 0.0733, 0.7012, 0.6629], ["O", "4e", 0.1093, 0.6614, 0.9243], ["O", "4e", 0.1739, 0.5443, 0.3225], ["O", "4e", 0.3353, 0.547, 0.1638], ["O", "4e", 0.4116, 0.6523, 0.5844], ["O", "4e", 0.4203, 0.1083, 0.3299], ["O", "4e", 0.4576, 0.7275, 0.8422]], "relaxed_in": "r²SCAN+rVV10", "starting_structure": "a measured one from the Crystallography Open Database"}, "ground_state": {"method": "r²SCAN+rVV10", "program": "dft", "energy_above_hull_meV_per_atom": 0, "band_gap_eV": 6.3, "magnetic_order": "none"}, "notes_on_the_results": {"notes": ["The valence bands are as high at a point near k = (0.03, 0.33, −0.2), to within 0.01 eV.", "Spin–orbit coupling doesn't change the gap in r²SCAN on this structure, and so is taken not to change HSE06's."]}, "run_times": {"this_property": ["HSE06 single point with band energies (80 atoms, 8 k-points, bands at 5 k-points): 42 s on 32 vCPUs (Intel Xeon).", "r²SCAN single point, 2 runs (80 atoms): 7 s (18 k-points) and 14 s (54 k-points) on 16 vCPUs (AMD EPYC).", "r²SCAN single point with band energies, 2 runs (80 atoms, 18 k-points): 10 s (bands at 13 k-points) and 82 s (bands at 69 k-points) on 16 vCPUs.", "r²SCAN+SOC single point with band energies (80 atoms, 18 k-points, with a search for the band edges over many further k-points): 80 s on 16 vCPUs (Intel Xeon).", "Together these used 74 vCPU-minutes.", "Of these, the runs added for a study of the band edges with spin–orbit coupling (methods run: r²SCAN, r²SCAN+SOC) used 51 vCPU-minutes.", "A calculation may also rest on runs that weren't added for it."]}}